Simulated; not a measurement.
{"formula": "La3GeTe2", "space_group": "C2/c", "property": "band gap", "method": {"name": "HSE06, without phonons or spin–orbit coupling, but for the values that name the coupling", "program": "dft", "known_error": "In our tests HSE06 closed several narrow gaps, of up to 0.3 eV, and an optical one of 0.75 eV. A zero can also be false where the real crystal has a lower symmetry."}, "notes": ["The calculation keeps the crystal's symmetry, so it could miss a gap that needs orbitals or charges to order, or atoms to pair."], "structure": {"cell": {"a": 7.909, "b": 13.56, "c": 7.802, "beta": 109.59}, "sites": [["La", "4c", 0.25, 0.25, 0], ["La", "8f", 0.2248, 0.0757, 0.4975], ["Ge", "4e", 0, 0.9124, 0.25], ["Te", "4e", 0, 0.2566, 0.25], ["Te", "4e", 0, 0.5821, 0.25]], "relaxed_in": "r²SCAN+rVV10", "starting_structure": "a calculated one from the Alexandria database"}, "values": {"band_gap_eV": 0.0, "band_gap_with_spin_orbit_eV": 0.0}, "ground_state": {"method": "r²SCAN+rVV10", "program": "dft", "energy_above_hull_meV_per_atom": 13, "band_gap_eV": 0.0, "band_gap_with_spin_orbit_eV": 0.0, "magnetic_order": "none"}, "notes_on_the_results": {"notes": ["When HSE06 is made self-consistent with spin–orbit coupling, there is still no gap.", "The remaining notes are on the crystal's structure and ground state.", "The crystal lies 13 meV per atom above another structure of this formula, one from Alexandria in space group Fddd."]}, "run_times": {"this_property": ["HSE06 single point with band energies (12 atoms, 36 k-points, bands at 6 k-points): 82 s on 16 vCPUs (Intel Xeon).", "r²SCAN+SOC single point with band energies (12 atoms, 80 k-points, with a search for the band edges over many further k-points): 69 s on 16 vCPUs (Intel Xeon).", "HSE06+SOC single point with band energies (12 atoms, 36 k-points, bands at 3 k-points): 5.2 min on 32 vCPUs (Intel Xeon).", "r²SCAN single point (12 atoms, 3×3×3 k-mesh): 16 s on 4 vCPUs (Intel Xeon).", "r²SCAN single point (12 atoms, 294 k-points): 26 s on 16 vCPUs (Intel Xeon).", "r²SCAN single point with band energies (12 atoms, 5×5×5 k-mesh, bands at 185 k-points): 22 s on 16 vCPUs (Intel Xeon).", "Together these used 3.7 vCPU-hours."]}}